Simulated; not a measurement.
{"formula": "LaRhCu", "space_group": "P-6m2", "property": "electric field gradients and quadrupole couplings", "method": {"name": "r²SCAN", "program": "dft", "known_error": "In our tests on 74 crystals, 83 quadrupole couplings of various elements lay typically 10% from the measured ones, and within 25% four times in five, though small ones can be far off."}, "notes": ["The gradients are for atoms at rest. Vzz is the tensor's principal value of largest size. A coupling is the size of eQVzz/h, for the isotope's tabulated quadrupole moment Q (Stone, IAEA, INDC(NDS)-0833, 2021)."], "caution": "Some of these results are doubtful; see the notes after them.", "structure": {"cell": {"a": 4.276, "c": 3.97}, "sites": [["La", "1a", 0, 0, 0], ["Rh", "1d", "1/3", "2/3", 0.5], ["Cu", "1f", "2/3", "1/3", 0.5]], "relaxed_in": "r²SCAN", "starting_structure": "a calculated one from the Alexandria database"}, "values": {"sites": {"La": {"Vzz_1e21_V_per_m2": -6.08, "asymmetry": 0.0, "isotope": "139La", "quadrupole_coupling_size_MHz": 30.3, "highest_NQR_line_MHz": 6.49}, "Rh": {"Vzz_1e21_V_per_m2": 5.78, "asymmetry": 0.0}, "Cu": {"Vzz_1e21_V_per_m2": 5.77, "asymmetry": 0.0, "Vzz_axis": "along c", "isotope": "63Cu", "quadrupole_coupling_size_MHz": 30.7, "highest_NQR_line_MHz": 15.4}}}, "ground_state": {"method": "r²SCAN", "program": "dft", "energy_above_hull_meV_per_atom": 116, "magnetic_order": "none"}, "notes_on_the_results": {"notes": ["By Löwdin's projections, Cu's d orbitals hold 9.70 electrons, and dxy + dx²−y² − (dxz + dyz)/2 − dz² is −0.04, with z along the axis of Vzz. These counts move charge from anions to cations, so they compare only between sites with like neighbours, and to about 0.03 electron. A positive imbalance makes Vzz more positive, but uneven p orbitals, which aren't counted, often outweigh it.", "At La and Rh, a coarser mesh of k-points may change the gradient by up to a quarter, or by 0.04 × 10²¹ V/m² where it is small.", "The remaining notes are on the crystal's structure and ground state.", "Another structure of this formula, one from Alexandria in space group Imma, lies 55 meV per atom below the crystal."]}, "run_times": {"this_property": ["r²SCAN single point with electric field gradients (3 atoms, 18,928 k-points): 38 s on 16 vCPUs (Intel Xeon).", "r²SCAN single point with electric field gradients (3 atoms, 7,581 k-points): 48 s on 4 vCPUs (Intel Xeon).", "r²SCAN single point (3 atoms, 4,352 k-points): 39 s on 4 vCPUs (Intel Xeon).", "Together these used 16 vCPU-minutes."]}}